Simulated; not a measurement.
{"formula": "Ge", "crystal": "Ge", "space_group": "Fd-3m", "property": "how much a point defect lowers the lattice thermal conductivity", "of": {"defect": "Al on Ge's site", "site": "8a (0.125, 0.125, 0.125)", "charge": -1, "unpaired_electrons": 0, "guest's_distance_from_that_site_in_r²SCAN_Å": 0.0, "masses_amu": {"Al": 27.0, "Ge": 72.6}, "1e20_per_cm3_as_percent_of_the_atoms": 0.23}, "series": ["Defects on Ge's site in Ge, at a charge of −1, as scatterers of heat", "Al on Ge's site in Ge, at each charge, as a scatterer of heat", "Al on Ge's site in different crystals, at a charge of −1, as a scatterer of heat"], "method": {"programs": "VASP 6.6.1 for the forces, phono3py 4.13 for three-phonon scattering and the Boltzmann equation, FourPhonon 1.3 for four-phonon scattering, and our own scripts for the sum over the three lowest branches, isotope scattering (by Tamura's formula), relaxations, force constants and T-matrix", "steps": ["The defect's spin and starting structure were taken from a separate search of ours in VASP, among several structures. By that search's energies in r²SCAN, set against HSE06's band edges, this is its stable charge for Fermi levels from 0.01 to 0.76 eV above the valence-band top, in a gap of 0.76 eV.", "It was relaxed in r²SCAN in supercells of 64 and 216 sites, and from r²SCAN's structure in HSE06 and in PBEsol in 64, each at that method's own lattice constants, in a uniform background charge. Since one k-point can distort a defect in the small supercell, r²SCAN relaxed it there with 4 symmetric ones, and the force that one alone then leaves was taken out of the other two methods' relaxations. Its distances and stretching constants are given for the large supercell in r²SCAN, and for the small one in the other two.", "In each of those, force constants were calculated for the guest and its first neighbours, and for any far-moved or spin-bearing atoms and their neighbours, by moves of ±0.02 Å, with symmetry used for equivalent atoms. In r²SCAN's small supercell that was done for the nearest 17 atoms, out to about the second neighbours, and every method takes the outer ones' part from there. HSE06 and PBEsol take the change from the small supercell to the large one from r²SCAN. Further out, to about 11 Å, the change in the force constants comes from the defect's strain and the pure crystal's third-order constants.", "Each phonon's rate of scattering is the T-matrix's, which holds to all orders for one defect in an endless crystal (after Mingo and others, 2010). It's averaged over the defect's orientations, multiplied by the concentration, and added to the phonon's other rates. A rate that is given for a frequency is a weighted mean over the phonons within about 12% of it, each scaled to it as the fourth power (or within about 20% and as the square, for the pure crystal's). So near a sharp resonance it can be far from the rate at that very frequency. Mass and bonds interfere, so their separate parts don't add up to the whole. A resonance here is a frequency at which one scattering channel's phase shift rises through an odd multiple of π/2, where that channel scatters as strongly as it can. It may be sharp or very broad, and is counted only if the shift goes on by at least 0.1π before it falls back. The shifts are found with the crystal's spectrum smoothed over about 0.2% of its highest frequency, so a resonance that needs a sharper feature of that spectrum, such as a flat band's edge, isn't counted. In 200 tests on coarser grids of frequencies and wavevectors, 96% gave the same result within 3%. In the others the lowest resonance moved by up to 60%, or was found on only one grid.", "The pure crystal was relaxed in each method, at 0 K and with no thermal expansion. HSE06's was relaxed in r²SCAN with the hybrid's change in the forces and stress added, as found in a supercell of 64 atoms.", "Its harmonic force constants come from moving each atom by ±0.02 Å, in r²SCAN in a supercell of 216 atoms. HSE06's and PBEsol's are those, plus the method's own difference from r²SCAN in 64 atoms. Each supercell has one k-point, away from Γ, and a cutoff of 420 eV. The host's Ge has its d shell in the PAW core.", "Its third- and fourth-order constants were fitted to the forces in small, randomly shaken supercells, in r²SCAN and in PBEsol. HSE06 has no fit of its own. It takes r²SCAN's, with the third order multiplied by 1.01, the ratio of the two methods' cubic forces in one shaken supercell.", "The conductivity is the lattice's alone, with three-phonon, four-phonon and natural isotope scattering, and is a mean over directions unless one is named. Relaxation times were summed over a mesh of 29,791 wavevectors, except in the three lowest branches, which our own script summed over 6,000 distinct ones that crowd towards Γ. There the three- and four-phonon rates are interpolated, with the three-phonon ones near Γ calculated on meshes two and four times as fine. For longer waves than were calculated, both are taken to fall as the square of the frequency. What the full solution of the Boltzmann equation adds to the relaxation times' result was taken from a mesh of 9,261 wavevectors, and the tunnelling between branches was added."], "known_error": "This method missed our pass mark against measurements at 300 K. For 11 impurities that give few free carriers, r²SCAN's added thermal resistivity is typically off by a factor of 1.6, either way, where the mark was 1.5. The worst three are off by 2.5 to 3, and the conductivity itself typically by 22%. Of 21 pairs of their samples that differ clearly, 15 are in the right order. A twelfth impurity gave no result. It's much worse for dopants that give free carriers. For five in Si, 3C-SiC and GaN, the measured added resistivity is typically four times r²SCAN's, and can be far more, probably because the carriers' own scattering is left out. So these values aren't those of a crystal with that many free carriers. The change in the force constants is cut off beyond the nearest atoms, in every method alike. Against r²SCAN's own forces for a frozen sound wave, on ten dopants, that put the bonds' part of the scattering off by about 10% in the middle of the acoustic band, and by a typical factor of 1.5 (2.7 at worst) at the lowest frequencies tested, either way. Against published calculations of 12 defects, r²SCAN's added resistivity is within 40% for nine. For three shallow dopants it's about two to four times smaller than theirs, which we haven't explained."}, "results": {"r²SCAN": {"mean_conductivity_at_300_K_without_free_carriers_W_per_m_K": {"pure": 57.9, "1e17 per cm³": 57.9, "1e18 per cm³": 57.8, "1e19 per cm³": 56.7, "1e20 per cm³": 48.8, "1e21 per cm³": 27.1}, "defects_per_cm3_that_lower_it_by": {"a tenth": 5.6e+19, "half": 8.3e+20}, "with_1e20_defects_per_cm3": {"fall_at_300_K_percent": 16, "added_thermal_resistivity_at_300_K_m_K_per_kW": 3.2, "conductivity_at_300_K_with_part_of_the_scattering_W_per_m_K": {"the change of mass alone": 52.0, "the change of the bonds alone": 51.9}, "other_conductivities_W_per_m_K": {"at 200 K": {"pure": 90.7, "with_defects": 72.1}, "at 400 K": {"pure": 42.4, "with_defects": 37.0}, "at 600 K": {"pure": 27.0, "with_defects": 24.6}, "with boundaries that limit free paths to 20 nm, at 300 K": {"pure": 8.64, "with_defects": 7.92}, "with boundaries that limit free paths to 100 nm, at 300 K": {"pure": 19.9, "with_defects": 16.9}, "with boundaries that limit free paths to 1000 nm, at 300 K": {"pure": 37.5, "with_defects": 30.6}}, "below_which_half_of_the_heat_is_carried_by_relaxation_times_at_300_K": {"frequency_THz": {"pure": 1.7}, "free_path_nm": {"pure": 270}}, "mean_scattering_rates_of_phonons_at_300_K_per_ns": {"0.5 THz": {"by_the_defects": 0.01, "by_their_mass_alone": 0.0042, "by_their_bonds_alone": 0.0058, "in_the_pure_crystal": 0.72}, "1 THz": {"by_the_defects": 0.17, "by_their_mass_alone": 0.07, "by_their_bonds_alone": 0.1, "in_the_pure_crystal": 3.2}, "1.5 THz": {"by_the_defects": 1.2, "by_their_mass_alone": 0.42, "by_their_bonds_alone": 0.78, "in_the_pure_crystal": 8.7}, "2 THz": {"by_the_defects": 9.7, "by_their_mass_alone": 2.6, "by_their_bonds_alone": 9.3, "in_the_pure_crystal": 21}, "3 THz": {"by_the_defects": 17, "by_their_mass_alone": 16, "by_their_bonds_alone": 12, "in_the_pure_crystal": 58}, "4 THz": {"by_the_defects": 8.5, "by_their_mass_alone": 18, "by_their_bonds_alone": 2.7, "in_the_pure_crystal": 55}}}, "lowest_resonance": "none up to 5 THz, below which over 90% of the pure crystal's heat is carried", "the_guest's_neighbours": [{"to": "4 Ge", "distance_Å": 2.45, "stretching_constant_eV_per_Å2": 7.1}], "Ge's_neighbours_in_the_pure_crystal": [{"to": "4 Ge", "distance_Å": 2.46, "stretching_constant_eV_per_Å2": 6.8}], "principal_stiffnesses_against_moving_that_atom_alone_eV_per_Å2": {"Al": [10.9, 10.9, 10.9], "Ge in the pure crystal": [11.7, 11.7, 11.7]}}, "HSE06": {"mean_conductivity_at_300_K_without_free_carriers_W_per_m_K": {"pure": 63.6, "1e17 per cm³": 63.6, "1e18 per cm³": 63.5, "1e19 per cm³": 62.2, "1e20 per cm³": 53.2, "1e21 per cm³": 29.3}, "defects_per_cm3_that_lower_it_by": {"a tenth": 5.3e+19, "half": 8e+20}, "with_1e20_defects_per_cm3": {"fall_at_300_K_percent": 16, "added_thermal_resistivity_at_300_K_m_K_per_kW": 3.1, "conductivity_at_300_K_with_part_of_the_scattering_W_per_m_K": {"the change of mass alone": 57.1, "the change of the bonds alone": 56.3}, "other_conductivities_W_per_m_K": {"at 200 K": {"pure": 99.6, "with_defects": 78.6}, "at 400 K": {"pure": 46.5, "with_defects": 40.4}, "at 600 K": {"pure": 29.7, "with_defects": 26.9}, "with boundaries that limit free paths to 20 nm, at 300 K": {"pure": 8.86, "with_defects": 8.11}, "with boundaries that limit free paths to 100 nm, at 300 K": {"pure": 20.7, "with_defects": 17.5}, "with boundaries that limit free paths to 1000 nm, at 300 K": {"pure": 39.8, "with_defects": 32.1}}, "below_which_half_of_the_heat_is_carried_by_relaxation_times_at_300_K": {"frequency_THz": {"pure": 1.7}, "free_path_nm": {"pure": 320}}, "mean_scattering_rates_of_phonons_at_300_K_per_ns": {"0.5 THz": {"by_the_defects": 0.0099, "by_their_mass_alone": 0.004, "by_their_bonds_alone": 0.006, "in_the_pure_crystal": 0.64}, "1 THz": {"by_the_defects": 0.17, "by_their_mass_alone": 0.067, "by_their_bonds_alone": 0.11, "in_the_pure_crystal": 2.8}, "1.5 THz": {"by_the_defects": 1.1, "by_their_mass_alone": 0.4, "by_their_bonds_alone": 0.78, "in_the_pure_crystal": 8.0}, "2 THz": {"by_the_defects": 10, "by_their_mass_alone": 2.5, "by_their_bonds_alone": 11, "in_the_pure_crystal": 18}, "3 THz": {"by_the_defects": 17, "by_their_mass_alone": 16, "by_their_bonds_alone": 14, "in_the_pure_crystal": 58}, "4 THz": {"by_the_defects": 9.4, "by_their_mass_alone": 23, "by_their_bonds_alone": 4.6, "in_the_pure_crystal": 53}}}, "lowest_resonance": "none up to 5 THz, below which over 90% of the pure crystal's heat is carried", "the_guest's_neighbours": [{"to": "4 Ge", "distance_Å": 2.45, "stretching_constant_eV_per_Å2": 7.3}], "Ge's_neighbours_in_the_pure_crystal": [{"to": "4 Ge", "distance_Å": 2.46, "stretching_constant_eV_per_Å2": 7.2}], "principal_stiffnesses_against_moving_that_atom_alone_eV_per_Å2": {"Al": [11.0, 11.0, 11.0], "Ge in the pure crystal": [12.1, 12.1, 12.1]}}, "PBEsol": {"mean_conductivity_at_300_K_without_free_carriers_W_per_m_K": {"pure": 48.4, "1e17 per cm³": 48.4, "1e18 per cm³": 48.3, "1e19 per cm³": 47.4, "1e20 per cm³": 40.9, "1e21 per cm³": 23.4}, "defects_per_cm3_that_lower_it_by": {"a tenth": 5.6e+19, "half": 9e+20}, "with_1e20_defects_per_cm3": {"fall_at_300_K_percent": 16, "added_thermal_resistivity_at_300_K_m_K_per_kW": 3.8, "conductivity_at_300_K_with_part_of_the_scattering_W_per_m_K": {"the change of mass alone": 44.3, "the change of the bonds alone": 42.7}, "other_conductivities_W_per_m_K": {"at 200 K": {"pure": 77.1, "with_defects": 61.4}, "at 400 K": {"pure": 35.0, "with_defects": 30.7}, "at 600 K": {"pure": 21.8, "with_defects": 19.9}, "with boundaries that limit free paths to 20 nm, at 300 K": {"pure": 7.3, "with_defects": 6.71}, "with boundaries that limit free paths to 100 nm, at 300 K": {"pure": 16.0, "with_defects": 13.7}, "with boundaries that limit free paths to 1000 nm, at 300 K": {"pure": 30.3, "with_defects": 24.7}}, "below_which_half_of_the_heat_is_carried_by_relaxation_times_at_300_K": {"frequency_THz": {"pure": 1.4}, "free_path_nm": {"pure": 370}}, "mean_scattering_rates_of_phonons_at_300_K_per_ns": {"0.5 THz": {"by_the_defects": 0.016, "by_their_mass_alone": 0.0054, "by_their_bonds_alone": 0.01, "in_the_pure_crystal": 0.77}, "1 THz": {"by_the_defects": 0.29, "by_their_mass_alone": 0.093, "by_their_bonds_alone": 0.2, "in_the_pure_crystal": 3.5}, "1.5 THz": {"by_the_defects": 2.7, "by_their_mass_alone": 0.66, "by_their_bonds_alone": 2.3, "in_the_pure_crystal": 12}, "2 THz": {"by_the_defects": 19, "by_their_mass_alone": 4.2, "by_their_bonds_alone": 23, "in_the_pure_crystal": 34}, "3 THz": {"by_the_defects": 16, "by_their_mass_alone": 19, "by_their_bonds_alone": 17, "in_the_pure_crystal": 80}, "4 THz": {"by_the_defects": 5.3, "by_their_mass_alone": 4.3, "by_their_bonds_alone": 0.83, "in_the_pure_crystal": 99}}}, "lowest_resonance": "none up to 4.3 THz, below which over 90% of the pure crystal's heat is carried", "the_guest's_neighbours": [{"to": "4 Ge", "distance_Å": 2.45, "stretching_constant_eV_per_Å2": 6.9}], "Ge's_neighbours_in_the_pure_crystal": [{"to": "4 Ge", "distance_Å": 2.47, "stretching_constant_eV_per_Å2": 6.6}], "principal_stiffnesses_against_moving_that_atom_alone_eV_per_Å2": {"Al": [10.1, 10.1, 10.1], "Ge in the pure crystal": [10.9, 10.9, 10.9]}}}, "agreement": "At 300 K, 1e20 of these defects per cm³ lower the mean conductivity by 16% in r²SCAN, 16% in HSE06 and 16% in PBEsol. So the methods roughly agree on the added resistivity, whose largest value is 1.24 times the smallest. Beside that of the Ge that it replaces, the guest's mean stiffness is 7% lower in r²SCAN, 9% lower in HSE06 and 7% lower in PBEsol. In every method the changes of mass and of the bonds scatter about equally. None of them has a resonance in the range that was searched.", "structure": {"host": {"cell_in_Å": {"r²SCAN": {"a": 5.68}, "HSE06": {"a": 5.675}, "PBEsol": {"a": 5.701}}, "sites_in_r²SCAN": [["Ge", "8a", 0.125, 0.125, 0.125]], "origin_choice": 2, "starting_structure": "a measured one from the Crystallography Open Database"}, "the_guest's_place_in_r²SCAN_as_fractions_of_the_cell": [0.126, 0.124, 0.124], "nearby_atoms_in_r²SCAN_in_Å_from_the_guest_with_x_along_a_and_y_in_the_plane_of_a_and_b": [["Al", 0.0, 0.0, 0.0], ["Ge", 1.41, -1.41, 1.42], ["Ge", 1.41, 1.42, -1.41], ["Ge", -1.42, -1.41, -1.41], ["Ge", -1.42, 1.42, 1.42], ["Ge", -0.03, -2.84, -2.84], ["Ge", 2.84, 0.03, -2.84], ["Ge", 2.84, -2.84, 0.03], ["Ge", -0.02, 2.84, 2.84], ["Ge", -2.84, -2.84, -0.02], ["Ge", -2.84, 0.02, 2.84], ["Ge", 2.84, 2.84, -0.02], ["Ge", 0.02, 2.84, -2.84], ["Ge", -2.84, -0.02, -2.84], ["Ge", -2.84, 2.84, 0.02], ["Ge", 0.02, -2.84, 2.84], ["Ge", 2.84, -0.02, 2.84]]}, "notes": {"on all the methods": ["These values are for this defect alone, spread at random, with no clusters or precipitates. The higher concentrations may be far more than the crystal can dissolve.", "A charged defect comes with free carriers or with other defects that balance its charge, and their own scattering is left out, as is any heat that carriers conduct. For a shallow dopant, the free carriers can scatter more than the dopant does.", "Spin–orbit coupling is left out.", "In r²SCAN, the added resistivity at 1e20 per cm³ changes by 1.7% without the finest mesh of wavevectors, by relaxation times, and by 5.3% if the second neighbours' own force constants come from the strain alone.", "The pure crystal's band gap closes, or nearly so, at Γ in PBEsol. The supercells' k-points avoid Γ, and have a gap.", "The pure crystal's own force constants and scattering rates were calculated once beforehand, in 178 core-hours, which the runs below leave out.", "VASP prints its BRMIX warning once in a charged cell's first, rough run, since that starts from neutral atoms' density. That one is harmless."]}, "run_times": ["r²SCAN relaxation in VASP, 2 runs (64 to 216 atoms): 458 to 1,229 s each on 32 vCPUs (AMD EPYC, Intel Xeon).", "r²SCAN relaxation in VASP (64 atoms): 179 s on 16 vCPUs (AMD EPYC).", "r²SCAN force constants in VASP (64 atoms): 677 s on 16 vCPUs (Intel Xeon).", "the change in the force constants, and the supercell's stability, 4 runs: 2 s each on 4 vCPUs (AMD EPYC, Intel Xeon).", "r²SCAN force constants in VASP, 2 runs (216 atoms): 1,216 to 1,403 s each on 32 vCPUs (AMD EPYC).", "the T-matrix, and the Boltzmann equation in phono3py, 3 runs: 445 to 468 s each on 16 vCPUs (AMD EPYC).", "the scattering's phase shifts, for any resonances, 3 runs: 88 to 100 s each on 16 vCPUs (Intel Xeon).", "HSE06 relaxation in VASP (64 atoms): 352 s on 16 vCPUs (AMD EPYC).", "HSE06 force constants in VASP (64 atoms): 1,131 s on 16 vCPUs (AMD EPYC).", "PBEsol relaxation in VASP (64 atoms): 56 s on 16 vCPUs (AMD EPYC).", "PBEsol force constants in VASP (64 atoms): 242 s on 16 vCPUs (AMD EPYC)."]}